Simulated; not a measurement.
{"formula": "Rb3K3MgBr8", "space_group": "R-3m", "property": "relaxed structure and formation energy", "method": {"name": "r²SCAN+rVV10", "program": "dft"}, "notes": ["A learned potential took the relaxation's first steps, and DFT finished it. No distortion of lower symmetry was looked for, except any that an order of spins or orbitals brings, so the crystal may be unstable against one.", "The hull is built from a list of measured and predicted phases of these elements, in the same method. Most of those were relaxed by a learned potential and then loosely by DFT, which in a few left the potential's cell as it was.", "A label such as Br1 counts that element's sites, in the structure's order.", "The formation energy is relative to bcc Rb, bcc K, hcp Mg and solid Br₂.", "Our list of phases has no other structure of this formula, so none was compared.", "The gap of a halide in r²SCAN+rVV10 is typically 25 to 35% too narrow, by our tests."], "values": {"formation_energy_eV_per_atom": -1.908, "energy_above_hull_meV_per_atom": 33, "cohesive_energy_eV_per_atom": 3.17, "band_gap_eV": 4.65, "gap_is_direct": false, "least_direct_gap_eV": 4.68, "density_g_per_cm3": 3.01, "volume_Å3_per_atom": 38.18, "magnetic_order": "none", "dimensions_of_bonding": 3, "is_polar": false, "nearest_neighbours_Å": {"Mg–Br": 2.73, "K–Br": 3.24, "Rb–Br": 3.36}, "neighbours": {"Rb": "6 Br (2 at 3.36 and 4 at 3.40 Å) [RbBr₆ octahedron, angles 70 to 110°]", "K": "6 Br (2 at 3.24 and 4 at 3.29 Å) [KBr₆ octahedron, angles 72 to 108°]", "Mg": "6 Br at 2.73 Å [MgBr₆ octahedron]", "Br1": "3 K at 3.24 Å and 3 Rb at 3.36 Å", "Br2": "1 Mg at 2.73 Å, 2 K at 3.29 Å and 2 Rb at 3.40 Å"}, "lowest_mixture_of_other_formulas": [{"formula": "Rb4MgBr6", "space_group": "R-3c", "share_of_atoms": 0.489, "formation_energy_eV_per_atom": -1.931, "structure_is_from": "Alexandria"}, {"formula": "KBr", "space_group": "Fm-3m", "share_of_atoms": 0.4, "formation_energy_eV_per_atom": -1.979, "structure_is_from": "the Materials Project"}, {"formula": "RbMgBr3", "space_group": "P6_3/mmc", "share_of_atoms": 0.111, "formation_energy_eV_per_atom": -1.848, "structure_is_by_analogy": true}], "energy_above_that_mixture_meV_per_atom": 33}, "structure": {"cell": {"a": 9.425, "c": 22.335}, "sites": [["Rb", "9d", 0.5, 0, 0.5], ["K", "9e", 0.5, 0, 0], ["Mg", "3b", 0, 0, 0.5], ["Br", "6c", 0, 0, 0.2547], ["Br", "18h", 0.1359, 0.8641, 0.5715]], "relaxed_in": "r²SCAN+rVV10", "before_relaxation": {"source": "a calculated one from the Alexandria database", "space_group": "R-3m", "cell": {"a": 9.611, "c": 22.929}, "sites": [["Rb", "9d", 0.5, 0, 0.5], ["K", "9e", 0.5, 0, 0], ["Mg", "3b", 0, 0, 0.5], ["Br", "6c", 0, 0, 0.2543], ["Br", "18h", 0.1347, 0.8653, 0.5705]]}}, "notes_on_the_results": {"notes": ["No moments survive from a start with parallel spins.", "The band gap is indirect, from the zone-boundary point k = (0, 0.5, 1) to Γ. The least direct gap lies at Γ. Here k is in the reciprocal axes of the conventional cell."], "on_the_method": {"known_error": "On compounds with a large volume per atom in our tests, it missed measured formation enthalpies by 0.06 eV per atom and volumes by 1.7% on average. Its competing phases and elements may have used any of our builds. Put on one zero, their energies agreed within 0.13 meV per atom in nine of ten, but about one magnetic run in fifty ended in another state."}}, "run_times": {"relaxation_and_ground_state": ["The learned potential PET-MAD, first guess at the structure, which DFT may not use (15 atoms): 8 s on 4 vCPUs (AMD EPYC).", "r²SCAN+rVV10 single point (15 atoms, 16 k-points, spin-polarised): 17 s on 4 vCPUs (Intel Xeon).", "r²SCAN+rVV10 relaxation (15 atoms, 16 k-points, 5 steps): 19 s on 4 vCPUs (Intel Xeon).", "r²SCAN+rVV10 relaxation (15 atoms, 4×4×4 k-mesh, 2 steps): 8 s on 16 vCPUs (Intel Xeon).", "r²SCAN+rVV10 single point with band energies, 2 runs (15 atoms, 16 k-points): 8 s (bands at 20 k-points) and 10 s (bands at 30 k-points) on 16 vCPUs (Intel Xeon).", "Together these used 9.9 vCPU-minutes."]}}